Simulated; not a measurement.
{"formula": "YSnGe2", "space_group": "P4/mmm", "property": "Bader charges", "method": {"name": "r²SCAN, with Bader's analysis of the density", "program": "our DFT code", "known_error": "In our tests on over 100 crystals, our DFT code's and VASP's mean charges of an element differed by 0.01 e in the median, and by about 0.3 e at most, in perchlorates, where our DFT code's match a calculation with all the electrons."}, "notes": ["A Bader charge is not an oxidation state: in a salt it's usually smaller, and in an alloy it also counts how the atoms share the space.", "Our own script averages the atoms' charges, and gives any maximum of the density on a bond between two like atoms of a non-metal or metalloid to those atoms.", "Electrons between the atoms, as in an electride, count as an atom's unless the density has a maximum there.", "The values leave out spin–orbit coupling.", "The remaining notes are on the crystal's structure and ground state.", "r²SCAN puts grey tin, the reference for Sn, about 0.1 eV per atom too far below white tin, the metal (against the real difference in Mehl et al., arXiv:2010.07168). So a metal's formation energy can be about 0.1 eV too high for each Sn atom, as our fit to measured intermetallics also finds, with a wide scatter. That changes its energy above the hull only where elemental Sn is a competing phase."], "structure": {"cell": {"a": 4.616, "c": 4.103}, "sites": [["Y", "1a", 0, 0, 0], ["Sn", "1c", 0.5, 0.5, 0], ["Ge", "2e", 0, 0.5, 0.5]], "relaxed_in": "r²SCAN", "starting_structure": "a calculated one from the Alexandria database"}, "values": {"mean_charges_e": {"Y": 1.62, "Sn": -0.23, "Ge": -0.69}, "mean_basin_volumes_Å3": {"Y": 15.7, "Sn": 25.0, "Ge": 23.4}}, "ground_state": {"method": "r²SCAN", "program": "our DFT code", "energy_above_hull_meV_per_atom": 166, "magnetic_order": "none"}, "run_times": {"this_property": ["Our DFT code, r²SCAN single point with Bader charges (4 atoms, 2,420 k-points): 29 s on 4 vCPUs (Intel Xeon)."]}}